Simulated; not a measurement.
{"formula": "AgZn6Ga", "space_group": "R-3", "property": "orbital make-up of the electronic states", "method": {"name": "r²SCAN, with Löwdin's projections of the states", "program": "our DFT code", "known_error": "In our tests on 61 crystals, our DFT code and VASP agreed within 0.05 eV on a centre and 1 point on a share nine times in ten, but another choice of orbitals often changes a share by 10 to 60% of itself, and typically moves a centre by 0.1 eV, or by 0.3 for an early metal's d and 0.7 for a metal's p."}, "notes": ["Our DFT code projects the states on free atoms' orbitals, made orthogonal by Löwdin's method, and our own script averages over energy, so counts and shares are approximate.", "A shell's centre is the mean energy of the middle 80% of its filled states, over all its element's atoms, and its marks are the means around their 10% and 90% points. Its count includes its share of the bonds, so a formally empty shell has one too.", "In our tests against measurement (in arXiv:1505.05245 and arXiv:2007.11150), r²SCAN put the d states of Zn and Cd 1.6 to 3.2 eV too high.", "Energies are from the Fermi level, and states are counted down to −12 eV, or −17 for Zn 3d, Ga 4s and Ga 4p. A shell may have gaps between its marks, so its centre is a mean and needn't be a level. Weight in a distant band can pull a mark far out, and the centre too.", "Densities of states are of both spins, and are converged to about 5%, except beside narrow peaks and in dips. Those at the Fermi level are averaged over about 0.1 eV, so beside a steep edge they take in its tail."], "caution": "Some of these results are doubtful; see the notes after them.", "structure": {"cell": {"a": 7.337, "c": 7.805}, "sites": [["Ag", "3a", 0, 0, 0], ["Zn", "18f", 0.0023, 0.29, 0.2465], ["Ga", "3b", 0, 0, 0.5]], "relaxed_in": "r²SCAN", "starting_structure": "a calculated one from the Alexandria database"}, "values": {"filled_shells": {"Ag 4d": {"electrons_per_atom": 9.8, "centre_eV": -5.71, "lower_mark_eV": -7.1, "upper_mark_eV": -4.7}, "Zn 3d": {"electrons_per_atom": 10.0, "centre_eV": -8.09, "lower_mark_eV": -8.7, "upper_mark_eV": -7.5}, "Ga 4s": {"electrons_per_atom": 1.7, "centre_eV": -6.89, "lower_mark_eV": -10.3, "upper_mark_eV": -2.3}, "Ga 4p": {"electrons_per_atom": 3.4, "centre_eV": -4.15, "lower_mark_eV": -8.6, "upper_mark_eV": -0.9}}, "states_at_the_fermi_level_per_eV_per_atom": 0.25, "mean_states_per_eV_per_atom_in_ranges_from_the_fermi_level": {"−1.5 to 0 eV": 0.23, "−0.3 to 0 eV": 0.23, "0 to 0.3 eV": 0.25, "0 to 1.5 eV": 0.28}, "shares_at_the_fermi_level_percent": {"Ga 4p": 21, "Ga 4s": 4, "Zn 3d": 3, "Ag 4d": 2, "the rest": 71}, "states_at_the_fermi_level_per_eV_per_atom_of_its_element": {"Ag 4d": 0.041, "Zn 3d": 0.008, "Ga 4s": 0.072, "Ga 4p": 0.42}}, "ground_state": {"method": "r²SCAN", "program": "our DFT code", "energy_above_hull_meV_per_atom": 55, "magnetic_order": "none"}, "notes_on_the_results": {"notes": ["Within 1.5 eV of the Fermi level the density of states, per eV and atom and averaged over about 0.1 eV, is highest (0.33) at +0.95 eV. Within 1.5 eV of the Fermi level it is lowest (0.20) at −0.45 eV.", "The rest of the states lies in shells that aren't named, such as most elements' outer s, or in no orbital, as between the atoms. At the Fermi level it is so large that the named shells are a poor description. Most metals' empty p shells aren't projected on, so their neighbours' counts and shares take in part of that weight.", "The remaining notes are on the crystal's structure and ground state.", "The crystal's relaxation began in space group P-1 with 8 atoms in the primitive cell, and ended within 0.03 Å of the higher symmetry of space group R-3."]}, "run_times": {"this_property": ["Our DFT code, r²SCAN single point with density of states (8 atoms, 7×7×7 k-mesh, 2,366-point k-mesh for the density of states): 41 s on 16 vCPUs (AMD EPYC)."]}}